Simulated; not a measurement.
{"formula": "CuZn2InSe4", "space_group": "I-42m", "property": "point defect", "of": {"defect": "Mg on Cu's site"}, "method": {"name": "HSE06 supercell at one k-point, with the atoms held where r²SCAN left them after a search in PBEsol, and corrected for its size", "program": "VASP 6.6.1, with our DFT code for the band gap and the permittivities, and pydefect 0.10.1 for the correction", "known_error": "Twenty donors' levels were 0.13 eV from measured ones on average, but the eight deeper than 0.1 eV were 0.3 off and the worst 1.2."}, "notes": ["Charges from +1 to −1 were calculated, in a supercell of 48 atoms whose images lie 10.7 Å apart. There, at one mean-value k-point, away from Γ, VASP relaxed eight defect structures with PBEsol, and then, with r²SCAN, the best at each charge that the defect held. A relaxation stops, often at its first step in the second functional, once it is predicted to gain under 4 meV more in the first or 8 meV in the second, and that gain is counted. One that runs out of steps may have up to 50 meV left. The size correction (after Kumagai and Oba) uses a static permittivity of 11.0 to 11.2 by axis.", "Only the nearest neighbours are listed, so longer bonds may be left out.", "A shallow level's depth isn't the hybrid's own, since the model takes its mass and permittivity from the study in r²SCAN.", "The remaining notes are on the crystal's structure and ground state.", "r²SCAN puts Cu's and Ag's filled d levels too high, so such a compound's gap is typically 0.6 to 1.1 eV too narrow, and can close."], "caution": "Some of these results are doubtful; see the notes after them.", "values": {"host_band_gap_eV": 1.43, "stable_charges": [1, 0], "transition_levels": [{"charges": "+1/0", "above_valence_band_eV": 1.42, "below_conduction_band_eV": 0.01, "kind": "shallow donor"}]}, "structure": {"cell": {"a": 5.735, "c": 11.497}, "sites": [["Cu", "2a", 0, 0, 0], ["Zn", "4d", 0, 0.5, 0.25], ["In", "2b", 0, 0, 0.5], ["Se", "8i", 0.2356, 0.2356, 0.1284]], "relaxed_in": "r²SCAN", "starting_structure": "a calculated one from the Materials Project"}, "ground_state": {"method": "r²SCAN", "program": "our DFT code", "energy_above_hull_meV_per_atom": 5, "magnetic_order": "none"}, "notes_on_the_results": {"notes": ["VASP then ran HSE06 on two of the defect's structures and on the perfect cell, with the atoms held. Those are the states that were stable in r²SCAN or might become so, and the hybrid hasn't tested any other charge. The valence-band top is the perfect cell's highest level, moved by r²SCAN's step from its k-point to the true top, and the gap of 1.4 eV is HSE06's by our DFT code.", "As the Fermi level rises through the gap, the defect's charge goes from +1 to 0. (+1/0) is shallow: no deeper state of its electron was found, and a hydrogen-like model with a calculated band mass of 0.11 free-electron masses binds it by roughly 0.012 eV. No negative state was found to be stable in the gap.", "Counting from the valence-band top, the study from r²SCAN's energies, in the same gap, has (+1/0) shallow, about 0.012 eV from the conduction-band bottom by a hydrogen-like model.", "At a charge of +1, it has 4 Se at 2.53 Å, where Cu had 4 Se at 2.41 Å.", "In HSE06 some of the charge is in a band at a charge of 0, so that state is left out.", "At a charge of −1 the extra electrons spread widely from each of the search's usual starting structures that settled in PBEsol, whose conduction band lies too low. So three distorted starting structures were relaxed again at a k-point where that band lies 0.23 eV higher. The lowest structure that kept those electrons localised was relaxed in r²SCAN at the usual k-point, and kept them there too.", "These further numbers aren't settled. A state at a charge of 0 isn't counted, since some of the charge is in a band. If it is counted, then by HSE06's own states, at +1 and 0, (+1/0) lies 1.02 eV inside the conduction band. The energy of so spread an electron depends on the cell. At its one k-point, the perfect crystal's lowest empty level lies 1.29 eV above the conduction-band bottom, and the electron gains up to 0.12 eV by exchange with itself."]}, "run_times": {"this_property": ["Our DFT code, r²SCAN single point (8 atoms, 75 k-points): 10 s on 4 vCPUs (AMD EPYC).", "Our DFT code, HSE06 single point (8 atoms, 75 k-points): 33 s on 16 vCPUs (AMD EPYC).", "Our DFT code, r²SCAN single point with band energies (8 atoms, 5×5×5 k-mesh, bands at 4 k-points): 12 s on 4 vCPUs (AMD EPYC).", "Our DFT code, r²SCAN DFPT Γ-point phonons, permittivity and Born charges with their ground state (8 atoms, 200 k-points, further k-points of its own for the field's response): 70 s on 16 vCPUs (AMD EPYC).", "pydefect, finite-size charge corrections, 11 runs: 2 to 3 s each on 4 vCPUs, summing to 23 s.", "Its runs, timed or not, include those on the perfect crystal, and the semilocal search for the defect's structures."]}}